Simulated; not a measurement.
{"formula": "C11H14N4O9Zn", "space_group": "P-1", "property": "band gap", "method": {"name": "HSE06, without phonons or spin–orbit coupling, but for the values that name the coupling", "program": "dft", "known_error": "In our tests on 150 semiconductors to which it gave 1 to 4 eV, HSE06 missed the measured gap by 0.3 eV on average, and was up to about 1 eV too narrow in ionic ones."}, "notes": ["Coordinates of k are in the reciprocal axes of the conventional cell."], "values": {"band_gap_eV": 3.84, "gap_type": "direct", "valence_top_at": "zone-boundary point k = (0, 0, 0.5)", "conduction_bottom_at": "zone-boundary point k = (0, 0, 0.5)", "least_direct_gap_eV": 3.84, "band_gap_with_spin_orbit_eV": 3.84}, "structure": {"cell": {"a": 7.525, "b": 9.688, "c": 11.354, "alpha": 84.47, "beta": 70.04, "gamma": 71.88}, "sites": [["Zn", "2i", 0.2336, 0.4838, 0.3525], ["C", "2i", 0.0044, 0.7573, 0.4001], ["C", "2i", 0.1112, 0.5365, 0.7118], ["C", "2i", 0.1407, 0.1062, 0.5345], ["C", "2i", 0.1613, 0.3745, 0.1407], ["C", "2i", 0.1832, 0.0851, 0.4072], ["C", "2i", 0.2325, 0.9979, 0.6034], ["C", "2i", 0.3161, 0.9548, 0.3496], ["C", "2i", 0.3628, 0.9245, 0.2155], ["C", "2i", 0.3704, 0.8701, 0.5456], ["C", "2i", 0.4101, 0.8486, 0.4185], ["C", "2i", 0.4845, 0.7607, 0.6163], ["O", "2i", 0.0076, 0.8029, 0.0672], ["O", "2i", 0.053, 0.6478, 0.4674], ["O", "2i", 0.0751, 0.7545, 0.2834], ["O", "2i", 0.2633, 0.0256, 0.1562], ["O", "2i", 0.272, 0.9481, 0.9361], ["O", "2i", 0.3893, 0.3516, 0.4465], ["O", "2i", 0.4551, 0.535, 0.2171], ["O", "2i", 0.4594, 0.7827, 0.7281], ["O", "2i", 0.4867, 0.8127, 0.1631], ["N", "2i", -0.0089, 0.6305, 0.893], ["N", "2i", 0.0882, 0.4337, 0.2565], ["N", "2i", 0.1655, 0.5744, 0.7984], ["N", "2i", 0.3515, 0.3344, 0.0707], ["H", "2i", 0.0095, 0.3174, 0.0318], ["H", "2i", 0.0264, 0.7795, 0.1493], ["H", "2i", 0.1125, 0.1695, 0.354], ["H", "2i", 0.114, 0.8451, 0.0186], ["H", "2i", 0.1817, 0.0419, 0.9211], ["H", "2i", 0.2151, 0.4859, 0.6242], ["H", "2i", 0.1972, 0.0152, 0.7026], ["H", "2i", 0.2968, 0.9908, 0.0691], ["H", "2i", 0.347, 0.8984, 0.8544], ["H", "2i", 0.4004, 0.2699, 0.9938], ["H", "2i", 0.4415, 0.6377, 0.2018], ["H", "2i", 0.4482, 0.3322, 0.1149], ["H", "2i", 0.4028, 0.5141, 0.7919], ["H", "2i", 0.5165, 0.7493, 0.3725]], "relaxed_in": "r²SCAN+rVV10", "starting_structure": "a measured one from the Crystallography Open Database"}, "ground_state": {"method": "r²SCAN+rVV10", "program": "dft", "energy_above_hull_meV_per_atom": 144, "band_gap_eV": 2.88, "magnetic_order": "none"}, "notes_on_the_results": {"notes": ["Spin–orbit coupling doesn't change the gap in r²SCAN on this structure, and so is taken not to change HSE06's.", "The remaining notes are on the crystal's structure and ground state.", "Its volume ends 7% smaller than in the measured structure from which it began. The calculation leaves out thermal and zero-point expansion."]}, "run_times": {"this_property": ["HSE06 single point with band energies (78 atoms, 12 k-points, bands at 6 k-points): 37 s on 32 vCPUs (AMD EPYC).", "r²SCAN single point, 2 runs (78 atoms): 10 s (12 k-points) and 26 s (60 k-points) on 16 vCPUs (AMD EPYC).", "r²SCAN single point with band energies, 2 runs (78 atoms, 12 k-points): 21 s (bands at 32 k-points) and 46 s (bands at 95 k-points) on 16 vCPUs (AMD EPYC).", "r²SCAN+SOC single point with band energies (78 atoms, 12 k-points, with a search for the band edges over many further k-points): 55 s on 16 vCPUs (AMD EPYC).", "Together these used 62 vCPU-minutes.", "Of these, the runs added for a study of the band edges with spin–orbit coupling (methods run: r²SCAN, r²SCAN+SOC) used 42 vCPU-minutes.", "A calculation may also rest on runs that weren't added for it."]}}